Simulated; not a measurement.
{"material": "amorphous Si₈₅Mg₁₅ oxide", "nominal_atomic_percent": {"Mg": 5.26, "O": 64.91, "Si": 29.82}, "how_its_cells_were_made": "The learned potential PET-MAD-S 1.6 cooled 6 melts of about 101 atoms (starting temperature 4200 to 4500 K) at 92 to 98 K/ps, with its pressure corrected to DFT's, to 45% of their starting temperature, and then to 300 K in a few ps. VASP, in r²SCAN+rVV10 without spin, then relaxed each glass's atoms and volume at 0 K. Springs kept the hot anions from pairing. So fast a quench leaves more disorder than a real glass has, and the composition may really crystallise or unmix.", "cell": "Number 5 of 6. One cell's values scatter about the glass's.", "atoms_in_the_cell": {"Mg": 5, "O": 65, "Si": 30}, "structure": {"method": "A learned potential's quench, last relaxed in r²SCAN+rVV10 by our DFT code.", "cubic_cell_side_angstrom": 11.256, "positions_angstrom": {"Mg": [[10.99, 0.61, 8.72], [2.75, 5.38, 10.06], [5.65, 1.18, 4.31], [2.26, 2.68, 1.72], [0.43, 4.42, 11.14]], "O": [[6.91, 10.61, 9.0], [0.43, 3.32, 1.55], [5.2, 10.8, 7.06], [0.65, 2.1, 9.59], [8.28, 9.78, 5.35], [3.61, 7.12, 2.12], [5.0, 8.72, 5.48], [7.28, 7.42, 5.93], [10.32, 6.94, 2.19], [2.28, 1.11, 0.15], [4.01, 0.04, 4.84], [7.87, 9.5, 2.69], [4.21, 5.7, 0.32], [3.27, 2.07, 8.89], [5.68, 3.02, 9.21], [9.6, 7.68, 4.61], [7.64, 10.46, 0.21], [0.7, 10.96, 7.4], [10.27, 1.07, 1.48], [1.0, 10.73, 1.91], [3.68, 4.7, 8.23], [7.48, 1.55, 10.3], [9.45, 11.18, 9.55], [7.35, 0.53, 3.97], [9.47, 8.14, 7.16], [2.48, 8.11, 10.15], [9.44, 3.08, 3.02], [2.86, 9.66, 6.62], [10.64, 2.02, 7.03], [4.78, 2.72, 3.83], [5.64, 5.1, 3.32], [2.13, 1.74, 5.87], [11.22, 7.78, 11.12], [8.54, 7.94, 0.51], [4.86, 3.29, 6.78], [3.19, 10.0, 0.59], [3.18, 4.44, 2.54], [2.44, 1.46, 3.15], [0.91, 5.2, 9.36], [7.4, 4.71, 1.24], [8.1, 6.01, 3.37], [1.18, 3.9, 7.02], [4.32, 10.01, 9.41], [5.13, 6.22, 6.68], [4.94, 8.22, 11.17], [0.33, 8.4, 8.66], [9.93, 10.88, 3.61], [3.66, 4.84, 5.12], [10.02, 4.34, 8.0], [2.5, 3.54, 10.93], [1.64, 5.77, 0.7], [0.19, 6.32, 7.07], [9.01, 3.53, 5.64], [1.44, 10.78, 4.78], [9.43, 3.21, 0.39], [5.81, 8.41, 7.95], [8.07, 2.58, 7.92], [0.16, 2.91, 4.74], [9.68, 5.66, 11.25], [9.99, 9.8, 1.24], [0.55, 8.67, 6.04], [6.27, 6.99, 1.71], [7.79, 4.22, 9.96], [0.97, 10.2, 10.53], [10.44, 5.23, 4.18]], "Si": [[10.05, 3.68, 4.38], [7.98, 11.25, 10.06], [4.35, 3.12, 8.34], [7.28, 2.81, 9.34], [10.66, 10.93, 2.16], [9.63, 6.48, 3.57], [1.31, 10.08, 6.26], [11.07, 7.87, 7.23], [8.42, 9.44, 1.16], [4.34, 4.21, 3.75], [5.8, 7.69, 6.49], [8.65, 8.28, 5.77], [4.3, 4.85, 6.61], [2.46, 0.77, 4.55], [4.24, 10.09, 5.96], [6.86, 5.66, 2.44], [8.52, 4.49, 0.1], [1.82, 10.85, 0.53], [8.32, 10.55, 3.9], [5.6, 9.97, 8.41], [3.72, 9.11, 10.6], [9.96, 7.16, 0.63], [4.85, 7.09, 1.03], [2.14, 2.19, 10.11], [0.29, 4.94, 7.92], [2.96, 5.73, 1.53], [9.39, 3.11, 7.16], [0.89, 8.61, 10.12], [0.77, 2.55, 6.2], [10.24, 2.65, 1.68]]}}, "density": {"method": "The volume that VASP's r²SCAN+rVV10 gave after the learned potential's quench.", "known_error": "It was 4% from the measured density (root mean square) in 45 oxide glasses and dense films.", "g_per_cm3": 2.33}, "thermal_conductivity": {"method": "Calculated by the harmonic theory of Allen and Feldman, in r²SCAN+rVV10 without spin, by our plane-wave PAW DFT code. That relaxed the cell's atoms again at its volume, to 0.003 eV/Å, and found its force constants by perturbation theory, at 500 eV and Γ. They were interpolated to 4×4×4 wavevectors, with the long-ranged forces of the Born charges. A mode's diffusivity sums its couplings to the others by the heat flux, and we gave that sum's delta function a Gaussian's standard deviation of 1.5 meV, which is four spacings of the lower half of the modes. The modes have Bose–Einstein statistics, and the structure is frozen at every temperature. Anharmonicity, the long free paths of sound waves, any electrons' heat and a film's interfaces are left out.", "known_error": "It usually reads low, and it failed its check on films. For about 55 bulk oxide glasses at room temperature, it gave a median 0.8 of the measured value, and 0.65 to 1.1 for eight in ten. About a quarter of those were measured as diffusivities, which we multiplied by our own heat capacities. For 19 oxide and nitride films the median was 0.8 too, but that range was 0.5 to 1.6, and it predicted the changes between one laboratory's films no better than assuming none. In–Zn and In–Ga–Zn oxides read 0.45 to 0.75, and no oxide of Hf or Zr could be checked. Other temperatures are nearly unchecked, and the cold values can be much lower still, as Si₃N₄'s was at 100 K.", "cautions": ["Some of these results are doubtful; see the notes after them."], "at_300_k_w_per_m_k": 0.899, "along_x_y_and_z_at_300_k_w_per_m_k": [0.858, 0.944, 0.894], "by_temperature_w_per_m_k": {"100 K": 0.446, "150 K": 0.621, "200 K": 0.743, "250 K": 0.832, "300 K": 0.899, "400 K": 0.991, "500 K": 1.05, "600 K": 1.09}, "notes_on_the_results": {"cautions": ["In this cell, some interpolated modes away from Γ are imaginary, and are left out."]}}, "dielectric_response": {"method": "Perturbation theory in r²SCAN+rVV10 by our DFT code, on a shifted 2×2×2 mesh, with the ions' part from the harmonic modes at Γ. One soft mode can dominate that part in a cell.", "known_error": "These weren't themselves checked against measurements. In 356 oxide cells both constants were a median 2% above those of a method in VASP, whose static constant erred by about 25% against measured oxides. That one was 1.6 to 1.8 times too high for five of nine films with much La or Zr, and only 0.4 to 0.6 of the four highest measured constants, those of Nb₂O₅, SrTa₂O₆, LaLuO₃ and a bismuth borate.", "electronic_dielectric_constant": 2.23, "static_dielectric_constant": 4.57, "mean_born_charges_e": {"Mg": 2.03, "O": -1.6, "Si": 3.13}}, "run_times": ["r²SCAN+rVV10 relaxation, perturbation theory with a field and Allen–Feldman sums in our DFT code (100 atoms): 389 s on 16 vCPUs (AMD EPYC)."]}